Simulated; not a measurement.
{"material": "amorphous Al₀.₆Ga₀.₄O₁.₅ on 4H-SiC", "family": "amorphous insulators on GaN and silicon carbide", "design": {"channel": "4H-SiC", "host": "Al", "guest": "Ga", "share": 0.4, "nitrogen": 0}, "what": "one periodic stack of amorphous Al₀.₆Ga₀.₄O₁.₅ and 4H-SiC(0001), with two interfaces", "formula": "Al28Ga18C120H24O81Si120", "method": "Quenched from the melt with the learned potential PET-MAD, and partly relaxed in r²SCAN with the channel's inner planes held. The barriers use this stack's line-up, HSE06 edges for the channel, and dielectric-dependent PBE0 edges for the vibrating glass. The channel is two mirrored halves, whose backs are capped with hydrogen and face each other across a gap.", "check_against_measurements": {"summary": "Barriers for holes were compared with 18 photoemission values from three groups, mostly of simple oxides on GaN. A change of insulator within one group's values was 0.63 eV off, against 1.03 eV for predicting no change, but among the metal oxides alone it was hardly better than predicting no change. Barriers for electrons failed the same check (1.6 eV off, no better than no change), and oxynitrides, the interface's own dipole and the other properties are unchecked.", "properties": {"barrier for holes": {"bar": "missed, with an error in a change of 0.63 eV, where 0.5 was allowed and predicting no change gives 1.03", "least_change_taken_as_resolved": "0.65 eV"}}, "failed": {"barrier for electrons": "an error in a change of 1.63 eV, against a bar of 0.50 and 1.60 for predicting no change"}}, "known_limit": "Against 12 measured cases on GaN and SiC, ten of this method's conduction edges were within about 0.8 eV, as often high as low. MgO's was about 3 eV too low, and that of an oxide of Al and Ti 1.5 eV too high. So a change in the barrier for electrons between insulators was no better than predicting none.", "caveats": ["By our own rule, a cell is partly crystallised if its cations' strongest Bragg peak is over half a perfect crystal's. Glassy ones have 0.15 to 0.4 of it, and some lie between.", "The hybrid's gaps of these glasses can miss those of real films by about 2 eV either way. Silica's is 9.9 eV against a measured 8.9 (Afanas'ev and Stesmans, 2000), and MgO's barriers on GaN are 2.3 eV for holes and 0.1 for electrons, against a measured 1.2 and 2.8 (Supardan and colleagues, 2019)."], "against_photoemission": "This very pair wasn't compared. In the check's Al₂O₃ on 4H-SiC, the insulator's conduction edge over the channel's valence edge is 0.82 eV below one group's measured value, and the barrier for holes is 0.71 eV above one group's measured value. This design may miss by another amount.", "quench_ps": 13.8, "partly_crystallised": false, "strongest_bragg_peak_of_the_cations": 0.343, "barriers_ev": {"electrons": 0.158, "holes": 2.79}, "r2scan_gap_at_one_k_point_ev": 2.668, "largest_force_left_ev_angstrom": 0.128, "structure_from_learned_potential": {"lattice_angstrom": [[9.228, 5.328, 0.0], [-9.228, 5.328, 0.0], [0.0, 0.0, 44.84]], "sites_fractional": [["Si", 0.0018, 0.4992, 0.6103], ["Si", 0.167, 0.8307, 0.6103], ["Si", 0.9998, 0.0022, 0.6124], ["Si", 0.1653, 0.3312, 0.6104], ["Si", 0.3334, 0.6644, 0.6112], ["Si", 0.3322, 0.1653, 0.6106], ["Si", 0.5017, 0.5029, 0.6109], ["Si", 0.6712, 0.8353, 0.6113], ["Si", 0.4984, 0.0027, 0.6128], ["Si", 0.6634, 0.3332, 0.6123], ["Si", 0.8316, 0.6674, 0.6124], ["Si", 0.8329, 0.1644, 0.611], ["C", 0.1676, 0.6656, 0.5963], ["C", 0.3334, 0.9997, 0.5971], ["C", 0.1665, 0.1657, 0.5971], ["C", 0.3332, 0.4987, 0.5971], ["C", 0.5011, 0.8354, 0.5989], ["C", 0.4989, 0.334, 0.5974], ["C", 0.6664, 0.6677, 0.5967], ["C", 0.8348, 0.0009, 0.5968], ["C", 0.6662, 0.1669, 0.5983], ["C", 0.8327, 0.4993, 0.5983], ["C", 0.0004, 0.8346, 0.5983], ["C", 0.9986, 0.3311, 0.5969], ["Si", 0.1668, 0.6664, 0.5547], ["Si", 0.3335, 0.9999, 0.555], ["Si", 0.1664, 0.1662, 0.555], ["Si", 0.3334, 0.4998, 0.555], ["Si", 0.5002, 0.834, 0.5558], ["Si", 0.4999, 0.3336, 0.5551], ["Si", 0.6666, 0.6669, 0.555], ["Si", 0.8337, 0.0001, 0.555], ["Si", 0.6664, 0.1666, 0.5555], ["Si", 0.8329, 0.4998, 0.5556], ["Si", 0.9998, 0.8337, 0.5556], ["Si", 0.9995, 0.3327, 0.5549], ["C", 0.1667, 0.5, 0.5411], ["C", 0.3333, 0.8333, 0.5411], ["C", 0.1667, 1.0, 0.5411], ["C", 0.3333, 0.3333, 0.5411], ["C", 0.5, 0.6667, 0.5411], ["C", 0.5, 0.1667, 0.5411], ["C", 0.6667, 0.5, 0.5411], ["C", 0.8333, 0.8333, 0.5411], ["C", 0.6667, 1.0, 0.5411], ["C", 0.8333, 0.3333, 0.5411], ["C", 0.0, 0.6667, 0.5411], ["C", 0.0, 0.1667, 0.5411], ["Si", 0.1667, 0.5, 0.4988], ["Si", 0.3333, 0.8333, 0.4988], ["Si", 0.1667, 1.0, 0.4988], ["Si", 0.3333, 0.3333, 0.4988], ["Si", 0.5, 0.6667, 0.4988], ["Si", 0.5, 0.1667, 0.4988], ["Si", 0.6667, 0.5, 0.4988], ["Si", 0.8333, 0.8333, 0.4988], ["Si", 0.6667, 1.0, 0.4988], ["Si", 0.8333, 0.3333, 0.4988], ["Si", 0.0, 0.6667, 0.4988], ["Si", 0.0, 0.1667, 0.4988], ["C", 0.1667, 0.6667, 0.4848], ["C", 0.3333, 0.0, 0.4848], ["C", 0.1667, 0.1667, 0.4848], ["C", 0.3333, 0.5, 0.4848], ["C", 0.5, 0.8333, 0.4848], ["C", 0.5, 0.3333, 0.4848], ["C", 0.6667, 0.6667, 0.4848], ["C", 0.8333, 0.0, 0.4848], ["C", 0.6667, 0.1667, 0.4848], ["C", 0.8333, 0.5, 0.4848], ["C", 0.0, 0.8333, 0.4848], ["C", 0.0, 0.3333, 0.4848], ["Si", 0.1667, 0.6667, 0.4427], ["Si", 0.3333, 0.0, 0.4427], ["Si", 0.1667, 0.1667, 0.4427], ["Si", 0.3333, 0.5, 0.4427], ["Si", 0.5, 0.8333, 0.4427], ["Si", 0.5, 0.3333, 0.4427], ["Si", 0.6667, 0.6667, 0.4427], ["Si", 0.8333, 0.0, 0.4427], ["Si", 0.6667, 0.1667, 0.4427], ["Si", 0.8333, 0.5, 0.4427], ["Si", 0.0, 0.8333, 0.4427], ["Si", 0.0, 0.3333, 0.4427], ["C", 1.0, 0.5, 0.4288], ["C", 0.1667, 0.8333, 0.4288], ["C", 0.0, 0.0, 0.4288], ["C", 0.1667, 0.3333, 0.4288], ["C", 0.3333, 0.6667, 0.4288], ["C", 0.3333, 0.1667, 0.4288], ["C", 0.5, 0.5, 0.4288], ["C", 0.6667, 0.8333, 0.4288], ["C", 0.5, 1.0, 0.4288], ["C", 0.6667, 0.3333, 0.4288], ["C", 0.8333, 0.6667, 0.4288], ["C", 0.8333, 0.1667, 0.4288], ["Si", 1.0, 0.5, 0.3865], ["Si", 0.1667, 0.8333, 0.3865], ["Si", 0.0, 0.0, 0.3865], ["Si", 0.1667, 0.3333, 0.3865], ["Si", 0.3333, 0.6667, 0.3865], ["Si", 0.3333, 0.1667, 0.3865], ["Si", 0.5, 0.5, 0.3865], ["Si", 0.6667, 0.8333, 0.3865], ["Si", 0.5, 1.0, 0.3865], ["Si", 0.6667, 0.3333, 0.3865], ["Si", 0.8333, 0.6667, 0.3865], ["Si", 0.8333, 0.1667, 0.3865], ["C", 0.1667, 0.6667, 0.3725], ["C", 0.3333, 0.0, 0.3725], ["C", 0.1667, 0.1667, 0.3725], ["C", 0.3333, 0.5, 0.3725], ["C", 0.5, 0.8333, 0.3725], ["C", 0.5, 0.3333, 0.3725], ["C", 0.6667, 0.6667, 0.3725], ["C", 0.8333, 0.0, 0.3725], ["C", 0.6667, 0.1667, 0.3725], ["C", 0.8333, 0.5, 0.3725], ["C", 0.0, 0.8333, 0.3725], ["C", 0.0, 0.3333, 0.3725], ["H", 0.1667, 0.6667, 0.3486], ["H", 0.3333, 0.0, 0.3486], ["H", 0.1667, 0.1667, 0.3486], ["H", 0.3333, 0.5, 0.3486], ["H", 0.5, 0.8333, 0.3486], ["H", 0.5, 0.3333, 0.3486], ["H", 0.6667, 0.6667, 0.3486], ["H", 0.8333, 0.0, 0.3486], ["H", 0.6667, 0.1667, 0.3486], ["H", 0.8333, 0.5, 0.3486], ["H", 0.0, 0.8333, 0.3486], ["H", 0.0, 0.3333, 0.3486], ["Si", 0.001, 0.5059, 0.9988], ["Si", 0.1731, 0.8457, 0.0017], ["Si", 0.0021, 0.0082, 0.001], ["Si", 0.1667, 0.341, 0.9981], ["Si", 0.3369, 0.6746, 0.9977], ["Si", 0.3378, 0.1752, 0.0008], ["Si", 0.5026, 0.5055, 0.9995], ["Si", 0.6728, 0.8409, 0.0], ["Si", 0.4994, 0.0035, 0.0004], ["Si", 0.6691, 0.3399, 0.9992], ["Si", 0.8381, 0.6712, 0.0005], ["Si", 0.8393, 0.1713, 0.9975], ["C", 0.1695, 0.6732, 0.0127], ["C", 0.3368, 0.0087, 0.0156], ["C", 0.1698, 0.1755, 0.0133], ["C", 0.3347, 0.5063, 0.0124], ["C", 0.5022, 0.8368, 0.0134], ["C", 0.5036, 0.34, 0.0142], ["C", 0.6702, 0.671, 0.0134], ["C", 0.8364, 0.0067, 0.0146], ["C", 0.6705, 0.1717, 0.0121], ["C", 0.8357, 0.504, 0.0137], ["C", 0.002, 0.8392, 0.0146], ["C", 0.0017, 0.3397, 0.0132], ["Si", 0.1673, 0.6673, 0.0556], ["Si", 0.3339, 0.0015, 0.0569], ["Si", 0.1671, 0.1687, 0.0559], ["Si", 0.3332, 0.5011, 0.0554], ["Si", 0.5, 0.8334, 0.0558], ["Si", 0.5007, 0.3344, 0.0562], ["Si", 0.6672, 0.6672, 0.0559], ["Si", 0.8337, 0.0014, 0.0562], ["Si", 0.6678, 0.1676, 0.0552], ["Si", 0.8337, 0.5003, 0.056], ["Si", 1.0, 0.8342, 0.0565], ["Si", 0.0001, 0.3343, 0.0555], ["C", 0.1667, 0.5, 0.0701], ["C", 0.3333, 0.8333, 0.0701], ["C", 0.1667, 1.0, 0.0701], ["C", 0.3333, 0.3333, 0.0701], ["C", 0.5, 0.6667, 0.0701], ["C", 0.5, 0.1667, 0.0701], ["C", 0.6667, 0.5, 0.0701], ["C", 0.8333, 0.8333, 0.0701], ["C", 0.6667, 1.0, 0.0701], ["C", 0.8333, 0.3333, 0.0701], ["C", 0.0, 0.6667, 0.0701], ["C", 0.0, 0.1667, 0.0701], ["Si", 0.1667, 0.5, 0.1123], ["Si", 0.3333, 0.8333, 0.1123], ["Si", 0.1667, 1.0, 0.1123], ["Si", 0.3333, 0.3333, 0.1123], ["Si", 0.5, 0.6667, 0.1123], ["Si", 0.5, 0.1667, 0.1123], ["Si", 0.6667, 0.5, 0.1123], ["Si", 0.8333, 0.8333, 0.1123], ["Si", 0.6667, 1.0, 0.1123], ["Si", 0.8333, 0.3333, 0.1123], ["Si", 0.0, 0.6667, 0.1123], ["Si", 0.0, 0.1667, 0.1123], ["C", 0.1667, 0.6667, 0.1264], ["C", 0.3333, 0.0, 0.1264], ["C", 0.1667, 0.1667, 0.1264], ["C", 0.3333, 0.5, 0.1264], ["C", 0.5, 0.8333, 0.1264], ["C", 0.5, 0.3333, 0.1264], ["C", 0.6667, 0.6667, 0.1264], ["C", 0.8333, 0.0, 0.1264], ["C", 0.6667, 0.1667, 0.1264], ["C", 0.8333, 0.5, 0.1264], ["C", 0.0, 0.8333, 0.1264], ["C", 0.0, 0.3333, 0.1264], ["Si", 0.1667, 0.6667, 0.1685], ["Si", 0.3333, 0.0, 0.1685], ["Si", 0.1667, 0.1667, 0.1685], ["Si", 0.3333, 0.5, 0.1685], ["Si", 0.5, 0.8333, 0.1685], ["Si", 0.5, 0.3333, 0.1685], ["Si", 0.6667, 0.6667, 0.1685], ["Si", 0.8333, 0.0, 0.1685], ["Si", 0.6667, 0.1667, 0.1685], ["Si", 0.8333, 0.5, 0.1685], ["Si", 0.0, 0.8333, 0.1685], ["Si", 0.0, 0.3333, 0.1685], ["C", 1.0, 0.5, 0.1824], ["C", 0.1667, 0.8333, 0.1824], ["C", 0.0, 0.0, 0.1824], ["C", 0.1667, 0.3333, 0.1824], ["C", 0.3333, 0.6667, 0.1824], ["C", 0.3333, 0.1667, 0.1824], ["C", 0.5, 0.5, 0.1824], ["C", 0.6667, 0.8333, 0.1824], ["C", 0.5, 1.0, 0.1824], ["C", 0.6667, 0.3333, 0.1824], ["C", 0.8333, 0.6667, 0.1824], ["C", 0.8333, 0.1667, 0.1824], ["Si", 1.0, 0.5, 0.2246], ["Si", 0.1667, 0.8333, 0.2246], ["Si", 0.0, 0.0, 0.2246], ["Si", 0.1667, 0.3333, 0.2246], ["Si", 0.3333, 0.6667, 0.2246], ["Si", 0.3333, 0.1667, 0.2246], ["Si", 0.5, 0.5, 0.2246], ["Si", 0.6667, 0.8333, 0.2246], ["Si", 0.5, 1.0, 0.2246], ["Si", 0.6667, 0.3333, 0.2246], ["Si", 0.8333, 0.6667, 0.2246], ["Si", 0.8333, 0.1667, 0.2246], ["C", 0.1667, 0.6667, 0.2387], ["C", 0.3333, 0.0, 0.2387], ["C", 0.1667, 0.1667, 0.2387], ["C", 0.3333, 0.5, 0.2387], ["C", 0.5, 0.8333, 0.2387], ["C", 0.5, 0.3333, 0.2387], ["C", 0.6667, 0.6667, 0.2387], ["C", 0.8333, 0.0, 0.2387], ["C", 0.6667, 0.1667, 0.2387], ["C", 0.8333, 0.5, 0.2387], ["C", 0.0, 0.8333, 0.2387], ["C", 0.0, 0.3333, 0.2387], ["H", 0.1667, 0.6667, 0.2625], ["H", 0.3333, 0.0, 0.2625], ["H", 0.1667, 0.1667, 0.2625], ["H", 0.3333, 0.5, 0.2625], ["H", 0.5, 0.8333, 0.2625], ["H", 0.5, 0.3333, 0.2625], ["H", 0.6667, 0.6667, 0.2625], ["H", 0.8333, 0.0, 0.2625], ["H", 0.6667, 0.1667, 0.2625], ["H", 0.8333, 0.5, 0.2625], ["H", 0.0, 0.8333, 0.2625], ["H", 0.0, 0.3333, 0.2625], ["O", 0.1818, 0.8198, 0.6467], ["O", 0.7035, 0.9049, 0.7448], ["O", 0.0601, 0.2089, 0.8214], ["O", 0.5826, 0.9829, 0.9159], ["O", 0.6711, 0.0018, 0.6938], ["Ga", 0.7161, 0.5095, 0.7701], ["Ga", 0.3494, 0.0338, 0.8495], ["Al", 0.0044, 0.9985, 0.8984], ["O", 0.1056, 0.835, 0.7487], ["O", 0.5133, 0.677, 0.695], ["O", 0.1691, 0.865, 0.861], ["O", 0.5298, 0.0795, 0.8648], ["Al", 0.0335, 0.1733, 0.734], ["Ga", 0.1556, 0.518, 0.9384], ["O", 0.3531, 0.353, 0.6882], ["Ga", 0.3915, 0.5132, 0.8216], ["O", 0.764, 0.3161, 0.9029], ["Al", 0.5396, 0.579, 0.9258], ["O", 0.3527, 0.0698, 0.7523], ["O", 0.0251, 0.6406, 0.6955], ["O", 0.5444, 0.7386, 0.9162], ["O", 0.7827, 0.1008, 0.8477], ["O", 0.838, 0.3246, 0.6915], ["Ga", 0.2754, 0.3057, 0.8835], ["O", 0.2995, 0.8155, 0.6947], ["O", 0.2997, 0.1816, 0.8545], ["O", 0.328, 0.673, 0.9603], ["O", 0.3546, 0.1822, 0.964], ["O", 0.6825, 0.8445, 0.9644], ["O", 0.4024, 0.4078, 0.9126], ["Ga", 0.4373, 0.9697, 0.774], ["Al", 0.618, 0.0557, 0.8316], ["Al", 0.1713, 0.6552, 0.6692], ["Al", 0.3074, 0.6485, 0.7714], ["O", 0.1835, 0.5028, 0.6906], ["Al", 0.8286, 0.9944, 0.6726], ["O", 0.8158, 0.8429, 0.6969], ["O", 0.8661, 0.6817, 0.9633], ["Al", 0.9006, 0.0488, 0.8346], ["O", 0.0071, 0.1738, 0.6947], ["O", 0.4757, 0.1819, 0.9186], ["Ga", 0.0119, 0.3452, 0.6739], ["O", 0.8573, 0.1671, 0.9616], ["Al", 0.0104, 0.8516, 0.9512], ["Ga", 0.1348, 0.8242, 0.7889], ["O", 0.615, 0.1295, 0.7545], ["Al", 0.5198, 0.2082, 0.7379], ["O", 0.1317, 0.1746, 0.9085], ["Al", 0.0031, 0.2016, 0.9351], ["O", 0.9933, 0.7072, 0.8163], ["O", 0.8341, 0.4707, 0.7439], ["Ga", 0.9615, 0.4164, 0.7591], ["Al", 0.7358, 0.0688, 0.7621], ["O", 0.1577, 0.3226, 0.6472], ["Al", 0.6039, 0.1474, 0.901], ["O", 0.4661, 0.0531, 0.8131], ["Al", 0.0223, 0.8696, 0.836], ["Ga", 0.1804, 0.177, 0.6732], ["O", 0.0343, 0.8625, 0.9129], ["Al", 0.3564, 0.5253, 0.6772], ["O", 0.2034, 0.0368, 0.6972], ["O", 0.6634, 0.9781, 0.797], ["O", 0.5066, 0.5107, 0.6481], ["O", 0.471, 0.9899, 0.9651], ["Al", 0.1403, 0.7689, 0.8981], ["O", 0.214, 0.229, 0.744], ["O", 0.3241, 0.6489, 0.6477], ["Ga", 0.8376, 0.4961, 0.7009], ["Al", 0.219, 0.1871, 0.8197], ["O", 0.999, 0.0232, 0.6491], ["Al", 0.9074, 0.5109, 0.821], ["O", 0.1406, 0.5758, 0.75], ["O", 0.243, 0.5356, 0.8056], ["O", 0.9649, 0.4088, 0.7994], ["O", 0.6391, 0.3198, 0.6487], ["O", 0.8314, 0.1569, 0.6485], ["Al", 0.0957, 0.3999, 0.8273], ["O", 0.3065, 0.9001, 0.9155], ["O", 0.0063, 0.0042, 0.9644], ["Ga", 0.1635, 0.7276, 0.7255], ["O", 0.915, 0.219, 0.7525], ["Al", 0.6931, 0.9194, 0.9296], ["O", 0.2375, 0.6539, 0.9065], ["O", 0.5015, 0.4961, 0.9631], ["O", 0.5647, 0.6719, 0.8215], ["O", 0.6725, 0.5092, 0.6941], ["O", 0.0231, 0.5016, 0.6466], ["Ga", 0.6617, 0.161, 0.6761], ["Al", 0.9409, 0.4208, 0.89], ["Ga", 0.6922, 0.7918, 0.7947], ["O", 0.9862, 0.4556, 0.8516], ["O", 0.1623, 0.9974, 0.8098], ["O", 0.0361, 0.3606, 0.9127], ["O", 0.9972, 0.5115, 0.9616], ["Al", 0.3585, 0.0328, 0.9436], ["O", 0.7379, 0.462, 0.8074], ["Al", 0.4053, 0.8003, 0.9223], ["O", 0.153, 0.3454, 0.9611], ["Ga", 0.8195, 0.5049, 0.9347], ["O", 0.3539, 0.3403, 0.8011], ["O", 0.9942, 0.9963, 0.7431], ["Ga", 0.3757, 0.3883, 0.7599], ["Ga", 0.6863, 0.6794, 0.6737], ["O", 0.696, 0.8449, 0.6475], ["O", 0.6688, 0.3595, 0.9625], ["O", 0.4128, 0.5709, 0.7597], ["Al", 0.8264, 0.8426, 0.7359], ["O", 0.1771, 0.8767, 0.9652], ["O", 0.4919, 0.0206, 0.6499], ["Al", 0.1808, 0.0307, 0.7372], ["O", 0.3252, 0.1562, 0.6478], ["O", 0.5256, 0.2045, 0.6982], ["Al", 0.5047, 0.3394, 0.9387], ["O", 0.9694, 0.5919, 0.9045], ["Ga", 0.3114, 0.9772, 0.6728], ["Al", 0.5486, 0.8369, 0.716], ["O", 0.9771, 0.973, 0.8605], ["O", 0.4238, 0.82, 0.7459], ["O", 0.8202, 0.6675, 0.6478], ["O", 0.5411, 0.3734, 0.7518], ["O", 0.7532, 0.7003, 0.7632], ["O", 0.6627, 0.5148, 0.9199], ["O", 0.2872, 0.7953, 0.7912], ["Al", 0.5199, 0.3544, 0.6755], ["O", 0.2571, 0.4184, 0.8536], ["O", 0.8719, 0.8986, 0.812], ["O", 0.8681, 0.0186, 0.9156]]}, "structure_after_r2scan": {"lattice_angstrom": [[9.228, 5.328, 0.0], [-9.228, 5.328, 0.0], [0.0, 0.0, 44.84]], "sites_fractional": [["Si", 0.9995, 0.496, 0.6103], ["Si", 0.1647, 0.8268, 0.6104], ["Si", 0.9976, 0.9987, 0.6122], ["Si", 0.1638, 0.3283, 0.6105], ["Si", 0.331, 0.6608, 0.611], ["Si", 0.3297, 0.1613, 0.6106], ["Si", 0.4993, 0.4992, 0.6107], ["Si", 0.6687, 0.8317, 0.611], ["Si", 0.496, 0.9989, 0.6124], ["Si", 0.6613, 0.3297, 0.6123], ["Si", 0.8293, 0.6634, 0.6124], ["Si", 0.8308, 0.1613, 0.6109], ["C", 0.1654, 0.6624, 0.5963], ["C", 0.3308, 0.9962, 0.5971], ["C", 0.1648, 0.163, 0.5972], ["C", 0.3314, 0.4957, 0.597], ["C", 0.4989, 0.832, 0.5988], ["C", 0.4969, 0.3307, 0.5976], ["C", 0.6645, 0.6643, 0.5967], ["C", 0.8328, 0.998, 0.5967], ["C", 0.6645, 0.1641, 0.5982], ["C", 0.8309, 0.4961, 0.5983], ["C", 0.9984, 0.8313, 0.5984], ["C", 0.9971, 0.3283, 0.5971], ["Si", 0.1664, 0.6659, 0.5547], ["Si", 0.333, 0.9993, 0.555], ["Si", 0.1662, 0.1657, 0.555], ["Si", 0.333, 0.4992, 0.555], ["Si", 0.4998, 0.8333, 0.5557], ["Si", 0.4995, 0.333, 0.5552], ["Si", 0.6663, 0.6663, 0.555], ["Si", 0.8335, 0.9997, 0.5549], ["Si", 0.6663, 0.1662, 0.5555], ["Si", 0.8326, 0.4992, 0.5556], ["Si", 0.9995, 0.8331, 0.5557], ["Si", 0.9993, 0.3322, 0.5549], ["C", 0.1667, 0.5, 0.5411], ["C", 0.3333, 0.8333, 0.5411], ["C", 0.1667, 1.0, 0.5411], ["C", 0.3333, 0.3333, 0.5411], ["C", 0.5, 0.6667, 0.5411], ["C", 0.5, 0.1667, 0.5411], ["C", 0.6667, 0.5, 0.5411], ["C", 0.8333, 0.8333, 0.5411], ["C", 0.6667, 1.0, 0.5411], ["C", 0.8333, 0.3333, 0.5411], ["C", 0.0, 0.6667, 0.5411], ["C", 0.0, 0.1667, 0.5411], ["Si", 0.1667, 0.5, 0.4988], ["Si", 0.3333, 0.8333, 0.4988], ["Si", 0.1667, 1.0, 0.4988], ["Si", 0.3333, 0.3333, 0.4988], ["Si", 0.5, 0.6667, 0.4988], ["Si", 0.5, 0.1667, 0.4988], ["Si", 0.6667, 0.5, 0.4988], ["Si", 0.8333, 0.8333, 0.4988], ["Si", 0.6667, 1.0, 0.4988], ["Si", 0.8333, 0.3333, 0.4988], ["Si", 0.0, 0.6667, 0.4988], ["Si", 0.0, 0.1667, 0.4988], ["C", 0.1667, 0.6667, 0.4848], ["C", 0.3333, 0.0, 0.4848], ["C", 0.1667, 0.1667, 0.4848], ["C", 0.3333, 0.5, 0.4848], ["C", 0.5, 0.8333, 0.4848], ["C", 0.5, 0.3333, 0.4848], ["C", 0.6667, 0.6667, 0.4848], ["C", 0.8333, 0.0, 0.4848], ["C", 0.6667, 0.1667, 0.4848], ["C", 0.8333, 0.5, 0.4848], ["C", 0.0, 0.8333, 0.4848], ["C", 0.0, 0.3333, 0.4848], ["Si", 0.1667, 0.6667, 0.4427], ["Si", 0.3333, 0.0, 0.4427], ["Si", 0.1667, 0.1667, 0.4427], ["Si", 0.3333, 0.5, 0.4427], ["Si", 0.5, 0.8333, 0.4427], ["Si", 0.5, 0.3333, 0.4427], ["Si", 0.6667, 0.6667, 0.4427], ["Si", 0.8333, 0.0, 0.4427], ["Si", 0.6667, 0.1667, 0.4427], ["Si", 0.8333, 0.5, 0.4427], ["Si", 0.0, 0.8333, 0.4427], ["Si", 0.0, 0.3333, 0.4427], ["C", 1.0, 0.5, 0.4288], ["C", 0.1667, 0.8333, 0.4288], ["C", 0.0, 0.0, 0.4288], ["C", 0.1667, 0.3333, 0.4288], ["C", 0.3333, 0.6667, 0.4288], ["C", 0.3333, 0.1667, 0.4288], ["C", 0.5, 0.5, 0.4288], ["C", 0.6667, 0.8333, 0.4288], ["C", 0.5, 1.0, 0.4288], ["C", 0.6667, 0.3333, 0.4288], ["C", 0.8333, 0.6667, 0.4288], ["C", 0.8333, 0.1667, 0.4288], ["Si", 1.0, 0.5, 0.3865], ["Si", 0.1667, 0.8333, 0.3865], ["Si", 0.0, 0.0, 0.3865], ["Si", 0.1667, 0.3333, 0.3865], ["Si", 0.3333, 0.6667, 0.3865], ["Si", 0.3333, 0.1667, 0.3865], ["Si", 0.5, 0.5, 0.3865], ["Si", 0.6667, 0.8333, 0.3865], ["Si", 0.5, 1.0, 0.3865], ["Si", 0.6667, 0.3333, 0.3865], ["Si", 0.8333, 0.6667, 0.3865], ["Si", 0.8333, 0.1667, 0.3865], ["C", 0.1667, 0.6667, 0.3725], ["C", 0.3333, 0.0, 0.3725], ["C", 0.1667, 0.1667, 0.3725], ["C", 0.3333, 0.5, 0.3725], ["C", 0.5, 0.8333, 0.3725], ["C", 0.5, 0.3333, 0.3725], ["C", 0.6667, 0.6667, 0.3725], ["C", 0.8333, 0.0, 0.3725], ["C", 0.6667, 0.1667, 0.3725], ["C", 0.8333, 0.5, 0.3725], ["C", 0.0, 0.8333, 0.3725], ["C", 0.0, 0.3333, 0.3725], ["H", 0.1667, 0.6667, 0.3486], ["H", 0.3333, 0.0, 0.3486], ["H", 0.1667, 0.1667, 0.3486], ["H", 0.3333, 0.5, 0.3486], ["H", 0.5, 0.8333, 0.3486], ["H", 0.5, 0.3333, 0.3486], ["H", 0.6667, 0.6667, 0.3486], ["H", 0.8333, 0.0, 0.3486], ["H", 0.6667, 0.1667, 0.3486], ["H", 0.8333, 0.5, 0.3486], ["H", 0.0, 0.8333, 0.3486], ["H", 0.0, 0.3333, 0.3486], ["Si", 0.9998, 0.5025, 0.9994], ["Si", 0.1721, 0.8423, 0.0022], ["Si", 0.0007, 0.0056, 0.0012], ["Si", 0.1657, 0.3371, 0.9983], ["Si", 0.3355, 0.6711, 0.9978], ["Si", 0.3376, 0.1709, 0.0007], ["Si", 0.5009, 0.5005, 0.9992], ["Si", 0.6704, 0.8367, 0.0001], ["Si", 0.4987, 0.9999, 0.0008], ["Si", 0.6681, 0.3355, 0.9995], ["Si", 0.8359, 0.6679, 0.0013], ["Si", 0.8374, 0.1673, 0.998], ["C", 0.1685, 0.6704, 0.0128], ["C", 0.336, 0.0054, 0.0159], ["C", 0.1695, 0.1722, 0.0131], ["C", 0.3341, 0.5031, 0.0122], ["C", 0.5011, 0.8336, 0.0136], ["C", 0.5026, 0.3365, 0.0142], ["C", 0.6681, 0.6673, 0.0134], ["C", 0.8348, 0.0029, 0.0146], ["C", 0.6694, 0.1685, 0.0124], ["C", 0.8344, 0.5011, 0.0139], ["C", 0.0008, 0.8366, 0.0147], ["C", 0.0009, 0.3367, 0.0134], ["Si", 0.1673, 0.6669, 0.0557], ["Si", 0.3338, 0.0011, 0.0569], ["Si", 0.1672, 0.1681, 0.0558], ["Si", 0.3332, 0.5006, 0.0552], ["Si", 0.4998, 0.8327, 0.0558], ["Si", 0.5004, 0.3337, 0.0561], ["Si", 0.6666, 0.6664, 0.0559], ["Si", 0.8334, 0.0007, 0.0562], ["Si", 0.6675, 0.167, 0.0554], ["Si", 0.8333, 0.4996, 0.0562], ["Si", 0.9997, 0.8339, 0.0566], ["Si", 0.9999, 0.3337, 0.0556], ["C", 0.1667, 0.5, 0.0701], ["C", 0.3333, 0.8333, 0.0701], ["C", 0.1667, 1.0, 0.0701], ["C", 0.3333, 0.3333, 0.0701], ["C", 0.5, 0.6667, 0.0701], ["C", 0.5, 0.1667, 0.0701], ["C", 0.6667, 0.5, 0.0701], ["C", 0.8333, 0.8333, 0.0701], ["C", 0.6667, 1.0, 0.0701], ["C", 0.8333, 0.3333, 0.0701], ["C", 0.0, 0.6667, 0.0701], ["C", 0.0, 0.1667, 0.0701], ["Si", 0.1667, 0.5, 0.1123], ["Si", 0.3333, 0.8333, 0.1123], ["Si", 0.1667, 1.0, 0.1123], ["Si", 0.3333, 0.3333, 0.1123], ["Si", 0.5, 0.6667, 0.1123], ["Si", 0.5, 0.1667, 0.1123], ["Si", 0.6667, 0.5, 0.1123], ["Si", 0.8333, 0.8333, 0.1123], ["Si", 0.6667, 1.0, 0.1123], ["Si", 0.8333, 0.3333, 0.1123], ["Si", 0.0, 0.6667, 0.1123], ["Si", 0.0, 0.1667, 0.1123], ["C", 0.1667, 0.6667, 0.1264], ["C", 0.3333, 0.0, 0.1264], ["C", 0.1667, 0.1667, 0.1264], ["C", 0.3333, 0.5, 0.1264], ["C", 0.5, 0.8333, 0.1264], ["C", 0.5, 0.3333, 0.1264], ["C", 0.6667, 0.6667, 0.1264], ["C", 0.8333, 0.0, 0.1264], ["C", 0.6667, 0.1667, 0.1264], ["C", 0.8333, 0.5, 0.1264], ["C", 0.0, 0.8333, 0.1264], ["C", 0.0, 0.3333, 0.1264], ["Si", 0.1667, 0.6667, 0.1685], ["Si", 0.3333, 0.0, 0.1685], ["Si", 0.1667, 0.1667, 0.1685], ["Si", 0.3333, 0.5, 0.1685], ["Si", 0.5, 0.8333, 0.1685], ["Si", 0.5, 0.3333, 0.1685], ["Si", 0.6667, 0.6667, 0.1685], ["Si", 0.8333, 0.0, 0.1685], ["Si", 0.6667, 0.1667, 0.1685], ["Si", 0.8333, 0.5, 0.1685], ["Si", 0.0, 0.8333, 0.1685], ["Si", 0.0, 0.3333, 0.1685], ["C", 1.0, 0.5, 0.1824], ["C", 0.1667, 0.8333, 0.1824], ["C", 0.0, 0.0, 0.1824], ["C", 0.1667, 0.3333, 0.1824], ["C", 0.3333, 0.6667, 0.1824], ["C", 0.3333, 0.1667, 0.1824], ["C", 0.5, 0.5, 0.1824], ["C", 0.6667, 0.8333, 0.1824], ["C", 0.5, 1.0, 0.1824], ["C", 0.6667, 0.3333, 0.1824], ["C", 0.8333, 0.6667, 0.1824], ["C", 0.8333, 0.1667, 0.1824], ["Si", 1.0, 0.5, 0.2246], ["Si", 0.1667, 0.8333, 0.2246], ["Si", 0.0, 0.0, 0.2246], ["Si", 0.1667, 0.3333, 0.2246], ["Si", 0.3333, 0.6667, 0.2246], ["Si", 0.3333, 0.1667, 0.2246], ["Si", 0.5, 0.5, 0.2246], ["Si", 0.6667, 0.8333, 0.2246], ["Si", 0.5, 1.0, 0.2246], ["Si", 0.6667, 0.3333, 0.2246], ["Si", 0.8333, 0.6667, 0.2246], ["Si", 0.8333, 0.1667, 0.2246], ["C", 0.1667, 0.6667, 0.2387], ["C", 0.3333, 0.0, 0.2387], ["C", 0.1667, 0.1667, 0.2387], ["C", 0.3333, 0.5, 0.2387], ["C", 0.5, 0.8333, 0.2387], ["C", 0.5, 0.3333, 0.2387], ["C", 0.6667, 0.6667, 0.2387], ["C", 0.8333, 0.0, 0.2387], ["C", 0.6667, 0.1667, 0.2387], ["C", 0.8333, 0.5, 0.2387], ["C", 0.0, 0.8333, 0.2387], ["C", 0.0, 0.3333, 0.2387], ["H", 0.1667, 0.6667, 0.2625], ["H", 0.3333, 0.0, 0.2625], ["H", 0.1667, 0.1667, 0.2625], ["H", 0.3333, 0.5, 0.2625], ["H", 0.5, 0.8333, 0.2625], ["H", 0.5, 0.3333, 0.2625], ["H", 0.6667, 0.6667, 0.2625], ["H", 0.8333, 0.0, 0.2625], ["H", 0.6667, 0.1667, 0.2625], ["H", 0.8333, 0.5, 0.2625], ["H", 0.0, 0.8333, 0.2625], ["H", 0.0, 0.3333, 0.2625], ["O", 0.1787, 0.8134, 0.6468], ["O", 0.6819, 0.883, 0.7421], ["O", 0.0448, 0.1807, 0.8217], ["O", 0.5669, 0.9547, 0.916], ["O", 0.6622, 0.9919, 0.6927], ["Ga", 0.7039, 0.4903, 0.7696], ["Ga", 0.3319, 0.0025, 0.8484], ["Al", 0.9936, 0.9783, 0.8986], ["O", 0.1005, 0.8136, 0.7486], ["O", 0.504, 0.6646, 0.6942], ["O", 0.1536, 0.8362, 0.8615], ["O", 0.5043, 0.0301, 0.8643], ["Al", 0.0193, 0.1503, 0.7339], ["Ga", 0.1442, 0.498, 0.9386], ["O", 0.3479, 0.3416, 0.6885], ["Ga", 0.3751, 0.4845, 0.8221], ["O", 0.7456, 0.2768, 0.8975], ["Al", 0.5325, 0.5561, 0.9253], ["O", 0.3405, 0.0508, 0.7519], ["O", 0.0274, 0.6335, 0.6966], ["O", 0.5345, 0.7138, 0.9161], ["O", 0.7633, 0.0655, 0.847], ["O", 0.8349, 0.3174, 0.6917], ["Ga", 0.2679, 0.2799, 0.8839], ["O", 0.3039, 0.8084, 0.6937], ["O", 0.288, 0.1537, 0.8546], ["O", 0.3225, 0.6647, 0.9603], ["O", 0.3565, 0.1729, 0.9638], ["O", 0.6772, 0.8353, 0.9646], ["O", 0.4005, 0.3831, 0.912], ["Ga", 0.4189, 0.9459, 0.7733], ["Al", 0.599, 0.0188, 0.8311], ["Al", 0.1676, 0.6479, 0.6688], ["Al", 0.2895, 0.6196, 0.7728], ["O", 0.1794, 0.4948, 0.6905], ["Al", 0.8237, 0.9856, 0.6723], ["O", 0.8085, 0.831, 0.6961], ["O", 0.8638, 0.678, 0.9639], ["Al", 0.887, 0.02, 0.835], ["O", 0.9998, 0.1614, 0.6947], ["O", 0.4688, 0.1595, 0.9179], ["Ga", 0.0079, 0.3372, 0.6736], ["O", 0.8551, 0.1609, 0.9623], ["Al", 0.0086, 0.8481, 0.9519], ["Ga", 0.1193, 0.796, 0.7888], ["O", 0.5993, 0.1041, 0.7546], ["Al", 0.5092, 0.1883, 0.7377], ["O", 0.121, 0.1545, 0.9088], ["Al", 0.9941, 0.1828, 0.936], ["O", 0.9801, 0.6797, 0.8166], ["O", 0.8231, 0.4533, 0.7438], ["Ga", 0.9457, 0.3919, 0.7588], ["Al", 0.7188, 0.0413, 0.7616], ["O", 0.1581, 0.3196, 0.6476], ["Al", 0.5874, 0.1145, 0.8991], ["O", 0.4546, 0.0281, 0.8122], ["Al", 0.0076, 0.8413, 0.8365], ["Ga", 0.1755, 0.1661, 0.673], ["O", 0.0235, 0.8429, 0.9136], ["Al", 0.3488, 0.512, 0.6759], ["O", 0.1965, 0.023, 0.697], ["O", 0.6457, 0.9419, 0.7961], ["O", 0.5006, 0.5036, 0.6481], ["O", 0.4702, 0.9845, 0.9656], ["Al", 0.1298, 0.7458, 0.8986], ["O", 0.1987, 0.2055, 0.7444], ["O", 0.3185, 0.6408, 0.6473], ["Ga", 0.8371, 0.4909, 0.7007], ["Al", 0.2048, 0.1601, 0.8202], ["O", 0.9958, 0.0178, 0.649], ["Al", 0.8919, 0.4828, 0.821], ["O", 0.1269, 0.5495, 0.7505], ["O", 0.2265, 0.5086, 0.8068], ["O", 0.9486, 0.3809, 0.7992], ["O", 0.6356, 0.3131, 0.6488], ["O", 0.8292, 0.1528, 0.6485], ["Al", 0.0787, 0.3715, 0.8276], ["O", 0.2934, 0.8763, 0.9169], ["O", 0.0046, 0.002, 0.9643], ["Ga", 0.1744, 0.7133, 0.7261], ["O", 0.8984, 0.1928, 0.7526], ["Al", 0.6803, 0.8938, 0.9287], ["O", 0.2267, 0.6311, 0.9065], ["O", 0.4991, 0.4847, 0.9628], ["O", 0.5489, 0.6427, 0.8229], ["O", 0.6691, 0.5001, 0.6943], ["O", 0.0191, 0.4958, 0.6467], ["Ga", 0.6593, 0.1544, 0.6751], ["Al", 0.923, 0.3933, 0.8901], ["Ga", 0.6765, 0.7626, 0.7961], ["O", 0.9729, 0.4295, 0.8516], ["O", 0.1498, 0.9697, 0.8106], ["O", 0.0213, 0.3391, 0.9134], ["O", 0.9938, 0.5059, 0.9621], ["Al", 0.3524, 0.0161, 0.9439], ["O", 0.7249, 0.441, 0.8068], ["Al", 0.393, 0.7763, 0.9229], ["O", 0.15, 0.3371, 0.9612], ["Ga", 0.8225, 0.5087, 0.9374], ["O", 0.3377, 0.3124, 0.8013], ["O", 0.978, 0.9715, 0.7428], ["Ga", 0.3612, 0.3637, 0.7602], ["Ga", 0.6784, 0.6691, 0.6727], ["O", 0.6926, 0.8386, 0.6471], ["O", 0.6697, 0.3514, 0.9626], ["O", 0.4, 0.5474, 0.7619], ["Al", 0.8058, 0.8215, 0.735], ["O", 0.1745, 0.8734, 0.9658], ["O", 0.489, 0.0155, 0.6495], ["Al", 0.1661, 0.0063, 0.7367], ["O", 0.3216, 0.1495, 0.6479], ["O", 0.5195, 0.1917, 0.6981], ["Al", 0.5058, 0.3199, 0.9381], ["O", 0.9572, 0.5679, 0.905], ["Ga", 0.3095, 0.9697, 0.6724], ["Al", 0.5292, 0.8241, 0.7133], ["O", 0.9679, 0.9498, 0.8609], ["O", 0.3976, 0.7932, 0.7443], ["O", 0.815, 0.6583, 0.6478], ["O", 0.5279, 0.3517, 0.7522], ["O", 0.7374, 0.6811, 0.7632], ["O", 0.6614, 0.4992, 0.9198], ["O", 0.274, 0.7694, 0.7916], ["Al", 0.5156, 0.3439, 0.6759], ["O", 0.2424, 0.3879, 0.8541], ["O", 0.8567, 0.8664, 0.8135], ["O", 0.8567, 0.9973, 0.9157]]}, "definitions": "The barrier for holes is the channel's valence edge less the insulator's, and that for electrons is the insulator's conduction edge less the channel's. By our own rule, the glass's valence edge passes over one filled level for every 20 anions, which in oxides usually puts it 0.2 to 0.7 eV under the highest, and with nitrogen can put it further. Its conduction edge passes over up to as many empty levels that are spread over fewer than ten atoms.", "run_times": ["r²SCAN and HSE06 on the channel's crystal (8 atoms): 8 s on 16 vCPUs (Intel Xeon).", "melt, quench and vibrations of the glass with PET-MAD, 6 runs (125 atoms): 2,132 to 4,314 s each on 4 vCPUs (AMD EPYC).", "r²SCAN relaxation of the glass in the DFT code, 6 runs (125 atoms): 94 to 353 s each on 16 vCPUs (AMD EPYC, Intel Xeon).", "levels of the glass in the DFT code, once with HSE06 and twice with dielectric-dependent PBE0, 6 runs (125 atoms): 272 to 484 s each on 16 vCPUs (AMD EPYC, Intel Xeon).", "melt and quench of the insulator on the channel with PET-MAD, 10 runs (295 atoms): 726 to 2,389 s each on 16 vCPUs (AMD EPYC, Intel Xeon).", "r²SCAN relaxation of the stack in the DFT code, 10 runs (391 atoms): 190 to 354 s each on 16 vCPUs (Intel Xeon)."]}